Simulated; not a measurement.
{"formula": "ZrSe3", "space_group": "P2_1/m", "property": "the gap and the moments in a hybrid functional", "method": {"name": "a hybrid functional, starting from the crystal as relaxed in r²SCAN+rVV10", "program": "dft", "settings": {"hybrid": "PBE0"}, "run_in": "PBE0", "as_run": ["The DFT code calculated the crystal as relaxed in r²SCAN+rVV10, with no atom moved, in PBE0, which has 25% exact exchange at every range, with the rest of exchange and correlation from PBE."], "in_general": "Bands and any moments are made self-consistent in the hybrid from the ground state's magnetic order, with atoms held and without spin–orbit coupling. The less a crystal screens, the more exact exchange it needs. In our tests against 125 nonmagnetic solids' measured gaps, HSE06 was mostly nearer where PBE0 gave under 5 eV, which averaged 0.5 too wide. PBE0 was nearer above. Beyond 6.5 eV both fell short. The DFT code gives the levels and the moments, and our own scripts find the band edges among them."}, "notes": ["The DFT code calculated the crystal as relaxed in r²SCAN+rVV10, with no atom moved, in PBE0, which has 25% exact exchange at every range, with the rest of exchange and correlation from PBE."], "structure": {"cell": {"a": 5.438, "b": 3.762, "c": 9.494, "beta": 97.56}, "sites": [["Zr", "2e", 0.2144, 0.25, 0.3435], ["Se", "2e", 0.0446, 0.25, 0.8267], ["Se", "2e", 0.6141, 0.25, 0.8326], ["Se", "2e", 0.737, 0.25, 0.4456]], "relaxed_in": "r²SCAN+rVV10", "starting_structure": "a measured one from the Crystallography Open Database"}, "values": {"band_gap_by_PBE0_in_eV": 1.67}, "notes_on_the_results": {"notes": ["Band gap (PBE0): 1.67 eV, indirect, from a point near k = (0.1, 0, −0.01) to the zone-boundary point k = (0.5, 0, 0). The least direct gap is 2.02 eV, at the zone-boundary point k = (0.5, 0, 0). r²SCAN+rVV10's own gap is 0.61 eV, and its least direct gap is 0.90 eV. Here k is in the reciprocal axes of the conventional cell."]}, "run_times": {"this_calculation": ["PBE0 single point (8 atoms, 80 k-points): 38 s on 16 vCPUs (Intel Xeon).", "PBE0 single point with band energies (8 atoms, 80 k-points, bands at 6 k-points): 27 s on 16 vCPUs (AMD EPYC).", "Together these used 17 vCPU-minutes."]}}